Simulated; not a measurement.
{"formula": "Bi2ZnZrO6", "space_group": "R3", "property": "relaxed structure and formation energy", "method": {"name": "r²SCAN", "program": "dft", "known_error": "On oxides and halides in our tests, it missed measured formation enthalpies by 0.07 eV per atom and volumes by 1% on average. Its competing phases and elements may have used any of our builds. Put on one zero, their energies agreed within 0.13 meV per atom in nine of ten, but about one magnetic run in fifty ended in another state."}, "notes": ["A learned potential took the relaxation's first steps, and DFT finished it. No distortion of lower symmetry was looked for, except any that an order of spins or orbitals brings, so the crystal may be unstable against one.", "The values with spin–orbit coupling rest on a further run, with no atom moved. All the others leave it out. In our tests on four compounds of Pb, formation energies lay 0.12 eV per atom below measured enthalpies on average without the coupling, and 0.03 below with it.", "The hull is built from a list of measured and predicted phases of these elements, in the same method. Most of those were relaxed by a learned potential and then loosely by DFT, which in a few left the potential's cell as it was.", "In our tests the cohesive energies of 22 transition metals missed by 0.4 eV per atom on average, and a compound carries its elements' errors in proportion.", "Without spin–orbit coupling, which lowers free atoms of Tl, Pb, Bi and Po, the cohesive energy is too high.", "A label such as Bi1 counts that element's sites, in the structure's order.", "Our list of phases has no other structure of this formula, so none was compared.", "With spin–orbit coupling a gap in r²SCAN is usually too narrow, so it needn't be nearer the real one than the gap without."], "caution": "Some of these results are doubtful; see the notes after them.", "values": {"formation_energy_eV_per_atom": -2.017, "energy_above_hull_meV_per_atom": 74, "cohesive_energy_eV_per_atom": 4.89, "band_gap_eV": 3.47, "gap_is_direct": false, "least_direct_gap_eV": 3.69, "density_g_per_cm3": 8.06, "volume_Å3_per_atom": 13.81, "magnetic_order": "none", "formation_energy_with_spin_orbit_eV_per_atom": -1.924, "band_gap_with_spin_orbit_eV": 3.03, "least_direct_gap_with_spin_orbit_eV": 3.25, "dimensions_of_bonding": 3, "is_polar": true, "nearest_neighbours_Å": {"Zr–O": 2.03, "Zn–O": 2.04, "Bi–O": 2.25}, "neighbours": {"Bi1": "6 O (3 at 2.26 and 3 at 2.54 Å)", "Bi2": "6 O (3 at 2.25 and 3 at 2.57 Å)", "Zn": "6 O (3 at 2.04 and 3 at 2.29 Å) [ZnO₆ octahedron, uneven bonds, angles 76 to 106°]", "Zr": "6 O (3 at 2.03 and 3 at 2.20 Å) [ZrO₆ octahedron, angles 77 to 103°]", "O1": "1 Zr at 2.03 Å, 2 Bi at 2.26 and 2.57 Å and 1 Zn at 2.29 Å", "O2": "1 Zn at 2.04 Å, 1 Zr at 2.20 Å and 2 Bi at 2.25 and 2.54 Å"}, "shortest_distances_of_other_pairs_Å": {"Bi–Zr": 3.11, "Bi–Zn": 3.19}, "lowest_mixture_of_other_formulas": [{"formula": "Bi2O3", "space_group": "P2_1/c", "share_of_atoms": 0.5, "formation_energy_eV_per_atom": -1.284, "structure_is_from": "the Materials Project"}, {"formula": "ZrO2", "space_group": "P2_1/c", "share_of_atoms": 0.3, "formation_energy_eV_per_atom": -3.742, "structure_is_from": "the Materials Project"}, {"formula": "ZnO", "space_group": "P6_3mc", "share_of_atoms": 0.2, "formation_energy_eV_per_atom": -1.636, "structure_is_from": "the Materials Project"}], "energy_above_that_mixture_meV_per_atom": 74}, "structure": {"cell": {"a": 5.761, "c": 14.417}, "sites": [["Bi", "3a", 0, 0, 0], ["Bi", "3a", 0, 0, 0.4999], ["Zn", "3a", 0, 0, 0.2215], ["Zr", "3a", 0, 0, 0.7154], ["O", "9b", 0.0991, 0.3549, 0.7763], ["O", "9b", 0.0974, 0.7345, 0.2766]], "relaxed_in": "r²SCAN", "before_relaxation": {"source": "a calculated one from the Alexandria database", "space_group": "R3", "cell": {"a": 5.801, "c": 14.7}, "sites": [["Bi", "3a", 0, 0, 0], ["Bi", "3a", 0, 0, 0.5001], ["Zn", "3a", 0, 0, 0.2224], ["Zr", "3a", 0, 0, 0.7157], ["O", "9b", 0.0866, 0.3524, 0.7771], ["O", "9b", 0.0869, 0.7242, 0.2778]]}}, "notes_on_the_results": {"notes": ["In a separate calculation of its elastic constants at 0 K, a strain lowered the structure's energy, so it came out mechanically unstable. These values are for it undistorted.", "Through its 6 O, Bi1 shares a face with 1 Zn, edges with 3 Zr, and corners with 6 Bi (Bi–O–Bi 116 to 118°) and 3 Zn. Through its 6 O, Bi2 shares a face with 1 Zr, edges with 3 Zn, and corners with 6 Bi (Bi–O–Bi 116 to 118°) and 3 Zr. Through its 6 O, Zn shares a face with 1 Bi, edges with 3 Bi, and corners with 3 Bi and 6 Zr. Through its 6 O, Zr shares a face with 1 Bi, edges with 3 Bi, and corners with 3 Bi and 6 Zn.", "The formation energy is relative to rhombohedral Bi, hcp Zn, ω-Zr (lower in r²SCAN than its usual form) and O₂ molecules.", "No moments survive from a start with parallel spins.", "The band gap is indirect, from a point near k = (0.11, 0.2, 0.76) to the zone-boundary point k = (0, 0.5, 1). The least direct gap lies at the zone-boundary point k = (0, 0.5, 1). Here k is in the reciprocal axes of the conventional cell.", "Without spin–orbit coupling, a wide gap in r²SCAN of an oxide of Bi is typically within about 10% of the measured edge of absorption."]}, "run_times": {"relaxation_and_ground_state": ["The learned potential PET-MAD, first guess at the structure, which DFT may not use (10 atoms): 11 s on 4 vCPUs (AMD EPYC).", "r²SCAN single point, 3 runs (10 atoms): from 6 s (50 k-points) to 16 s (7×7×7 k-mesh) on 4 vCPUs (AMD EPYC), summing to 32 s.", "r²SCAN relaxation (10 atoms, 4×4×4 k-mesh, 8 steps): 14 s on 4 vCPUs (AMD EPYC).", "r²SCAN single point with band energies, 3 runs (10 atoms, 4×4×4 k-mesh): from 10 s (bands at 38 k-points) to 19 s (bands at 82 k-points) on 4 vCPUs (AMD EPYC), summing to 39 s.", "r²SCAN+SOC single point with band energies (10 atoms, 50 k-points, bands at 11 k-points): 17 s on 4 vCPUs (AMD EPYC).", "r²SCAN+SOC single point with band energies (10 atoms, 50 k-points, with a search for the band edges over many further k-points): 12 s on 16 vCPUs (AMD EPYC).", "Together these used 11 vCPU-minutes."]}}